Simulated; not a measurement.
{"material": "amorphous Ge₁₃Sb₅Se₈₂", "family": "selector and phase-change alloys", "design": {"base": "Se", "second": "Sb", "second_percent": 5, "third": "Ge", "third_percent": 13, "fourth": null, "fourth_percent": 0}, "nominal_atomic_percent": {"Ge": 13.0, "Sb": 5.0, "Se": 82.0}, "method": "One cell of this glass, which learned potentials quenched from the melt and DFT then relaxed. One cell's values scatter about the glass's. The melts were cooled under a load, which was chosen to bring six trial glasses near their measured densities. So fast a quench leaves more disorder than a real glass has, and the composition may really crystallise or unmix. VASP then calculated the cells in r²SCAN+rVV10 at one k-point, without spin. A cell counts as relaxed if no force is over 0.15 eV/Å. A learned potential proposes how the ions follow a strain or a field, and directions in which it slides are pinned. That can leave one cell's modulus a fifth too high. The moduli are Voigt's averages, an upper bound. Neighbours are counted within 0.4 Å of the sum of their covalent radii but not across four-membered rings, and their means are over the atoms. The mean bond length averages each kind of bond's median. The formation energy is from the elements' crystals and molecules, whose runs had their own cutoff and k-meshes, with no correction. The electrons' responses are plain r²SCAN's. The spectrum is of independent electrons on a finer mesh, with the empty bands raised by HSE06's shift. Tauc's line is fitted where α is 100,000 to 400,000 per cm. The index is at 1550 nm, from that spectrum alone. The index leaves out the defects' absorption, below the Tauc gap or under 0.25 eV in r²SCAN. A nearly gapless cell's index can be a fifth from the others'.", "check_against_measurements": {"summary": "Against measurements on chalcogenide films and glasses, this method's mean error, and its root-mean-square error in a change, were: density 3% low and 4% (32 cases, and 1 with no value); Young's modulus 14% low and 20% (32 cases); index 7% high and 11% (18 cases); dielectric constant κ 4% high and 24% (8 cases, and 2 with no value); Tauc gap 22% low and 29% (27 cases). Over amorphous materials of all sorts, they were 1% high and 2% for 50 bond lengths, and 1% high and 13% for 53 coordination numbers. Between like materials the Tauc gap did no better than predicting no change. There were too few cases to judge dielectric constant κ. No formation energy or thermal conductivity was compared.", "properties": {"density": {"bar": "met", "least_change_taken_as_resolved": "10%"}, "Young's modulus": {"bar": "missed, with an error in a change of 20%, against a bar of 13% and 44% for predicting no change", "least_change_taken_as_resolved": "22%"}, "refractive index": {"bar": "missed, with an error in a change of 11%, against a bar of 3.5% and 22% for predicting no change", "least_change_taken_as_resolved": "13%"}, "mean bond length": {"bar": "missed, with an error in a change of 2.7% among films, against a bar of 2% and 22% for predicting no change", "least_change_taken_as_resolved": "4%"}, "mean coordination number": {"bar": "missed, with an error in a change of 13% (15% among films), against a bar of 10% and 69% for predicting no change", "least_change_taken_as_resolved": "17%"}}, "failed": {"Tauc gap, between like materials": "an error in a change of 29%, against a bar of 9% and 24% for predicting no change"}}, "atoms_in_the_cell": {"Ge": 13, "Sb": 4, "Se": 81}, "density_g_per_cm3": 4.209, "youngs_modulus_gpa": 10.236, "mean_coordination": 2.306, "mean_bond_length_angstrom": 2.399, "formation_energy_ev_per_atom": -0.058, "bulk_modulus_gpa": 7.817, "shear_modulus_gpa": 3.993, "failures": [], "structure_from_the_learned_potential": {"cubic_cell_side_angstrom": 14.501, "positions_angstrom": {"Ge": [[4.058, 1.766, 4.192], [10.126, 9.914, 12.304], [0.884, 8.527, 4.072], [10.724, 9.881, 6.286], [5.649, 13.337, 7.989], [14.489, 1.54, 9.058], [11.958, 3.641, 9.176], [8.26, 4.99, 2.106], [8.066, 1.456, 1.785], [10.419, 4.975, 12.229], [13.589, 1.525, 3.027], [4.451, 10.53, 7.874], [10.566, 7.142, 14.416]], "Sb": [[12.926, 4.602, 2.115], [2.12, 3.951, 5.717], [9.218, 12.756, 1.48], [5.859, 3.341, 7.15]], "Se": [[5.983, 2.539, 1.265], [10.732, 8.519, 10.481], [3.302, 12.588, 11.749], [9.561, 3.099, 2.672], [5.672, 6.387, 11.417], [13.287, 11.487, 4.558], [4.614, 0.586, 9.223], [6.917, 6.085, 9.401], [14.246, 12.814, 12.481], [2.933, 3.597, 3.227], [11.232, 9.413, 14.352], [7.976, 14.143, 3.317], [2.409, 9.948, 8.935], [4.266, 5.259, 6.549], [1.834, 3.107, 8.937], [0.672, 5.915, 1.745], [7.221, 8.195, 8.442], [13.236, 1.21, 7.032], [14.403, 7.944, 10.992], [8.385, 12.398, 6.006], [8.748, 0.237, 14.371], [12.33, 6.849, 5.207], [6.255, 11.131, 1.313], [8.933, 10.688, 7.597], [8.741, 12.894, 11.122], [12.308, 5.833, 13.412], [10.951, 7.591, 6.934], [3.932, 4.926, 10.83], [7.971, 6.337, 5.325], [5.508, 8.626, 6.857], [1.508, 11.244, 12.592], [4.066, 9.945, 3.779], [0.14, 8.496, 13.341], [1.057, 13.961, 9.307], [13.468, 3.437, 4.411], [0.538, 14.178, 3.402], [10.103, 4.906, 9.875], [10.055, 2.822, 13.088], [10.28, 10.111, 3.939], [13.72, 12.827, 10.184], [10.798, 12.189, 12.062], [7.408, 12.014, 12.867], [9.873, 6.783, 2.155], [3.452, 14.283, 13.281], [13.704, 2.474, 0.856], [6.896, 4.463, 0.21], [0.071, 7.187, 5.858], [2.254, 7.568, 13.525], [2.751, 1.459, 6.169], [1.531, 1.173, 12.889], [4.217, 12.375, 6.357], [3.155, 7.795, 3.883], [12.968, 2.19, 10.759], [2.635, 3.04, 13.756], [3.704, 9.133, 12.481], [4.216, 14.307, 2.842], [3.714, 8.419, 10.218], [6.56, 5.643, 3.635], [11.521, 0.491, 3.565], [7.5, 9.186, 1.749], [0.751, 5.007, 9.826], [5.977, 11.474, 9.413], [3.984, 10.54, 1.493], [4.396, 3.117, 12.204], [12.878, 9.446, 10.164], [1.058, 10.87, 4.443], [7.968, 2.035, 10.097], [7.871, 3.021, 12.256], [11.719, 13.201, 2.05], [8.204, 4.472, 6.825], [11.167, 2.296, 7.397], [14.215, 8.038, 2.037], [12.595, 11.249, 6.789], [7.967, 9.408, 4.032], [13.527, 5.234, 8.301], [2.151, 14.399, 1.726], [7.73, 9.726, 12.402], [8.77, 6.572, 12.964], [6.397, 0.391, 10.741], [7.809, 14.171, 7.358], [6.265, 2.132, 4.871]]}}, "structure_relaxed_by_dft": {"cubic_cell_side_angstrom": 14.563, "positions_angstrom": {"Ge": [[4.074, 1.764, 4.211], [10.168, 9.918, 12.397], [0.814, 8.643, 4.063], [10.766, 9.92, 6.31], [5.681, 13.413, 8.093], [14.535, 1.539, 9.078], [12.038, 3.684, 9.206], [8.279, 5.009, 2.102], [8.095, 1.482, 1.746], [10.488, 4.997, 12.245], [13.657, 1.58, 3.057], [4.54, 10.571, 7.934], [10.604, 7.148, 14.482]], "Sb": [[13.003, 4.669, 2.113], [2.14, 3.973, 5.767], [9.273, 12.856, 1.415], [5.835, 3.32, 7.188]], "Se": [[6.004, 2.575, 1.273], [10.778, 8.593, 10.514], [3.292, 12.644, 11.717], [9.603, 3.115, 2.629], [5.728, 6.391, 11.472], [13.249, 11.591, 4.536], [4.631, 0.571, 9.379], [7.008, 6.117, 9.477], [14.336, 12.885, 12.458], [2.892, 3.565, 3.254], [11.258, 9.428, 14.463], [7.998, 14.219, 3.26], [2.47, 10.008, 8.985], [4.301, 5.286, 6.534], [1.837, 3.093, 8.996], [0.698, 5.984, 1.809], [7.302, 8.218, 8.502], [13.28, 1.212, 7.068], [14.448, 7.963, 10.964], [8.402, 12.473, 6.086], [8.743, 0.27, 14.371], [12.362, 6.887, 5.215], [6.282, 11.174, 1.448], [8.978, 10.745, 7.642], [8.753, 12.89, 11.256], [12.363, 5.871, 13.45], [10.981, 7.622, 6.954], [3.993, 4.925, 10.849], [7.981, 6.259, 5.394], [5.6, 8.663, 6.908], [1.513, 11.297, 12.599], [3.992, 10.017, 3.891], [0.135, 8.498, 13.315], [1.031, 13.988, 9.226], [13.436, 3.503, 4.43], [0.513, 14.271, 3.408], [10.166, 4.953, 9.883], [10.078, 2.851, 13.112], [10.315, 10.19, 3.977], [13.785, 12.837, 10.165], [10.812, 12.2, 12.206], [7.4, 12.006, 12.963], [9.893, 6.816, 2.158], [3.481, 14.295, 13.284], [13.812, 2.52, 0.889], [6.901, 4.498, 0.196], [0.021, 7.312, 5.88], [2.262, 7.6, 13.522], [2.807, 1.489, 6.229], [1.565, 1.167, 12.848], [4.278, 12.439, 6.435], [3.081, 7.867, 3.959], [13.02, 2.192, 10.788], [2.699, 2.999, 13.752], [3.748, 9.162, 12.554], [4.184, 14.352, 2.885], [3.766, 8.482, 10.278], [6.59, 5.631, 3.647], [11.599, 0.477, 3.564], [7.549, 9.208, 1.857], [0.758, 4.981, 9.917], [6.037, 11.517, 9.498], [4.039, 10.534, 1.571], [4.468, 3.08, 12.199], [12.938, 9.517, 10.21], [0.981, 11.0, 4.37], [8.007, 1.968, 10.154], [7.905, 3.091, 12.249], [11.788, 13.318, 1.967], [8.245, 4.362, 6.821], [11.258, 2.418, 7.366], [14.241, 8.105, 2.022], [12.673, 11.239, 6.79], [8.006, 9.417, 4.137], [13.626, 5.267, 8.354], [2.141, 14.481, 1.735], [7.776, 9.709, 12.504], [8.833, 6.583, 13.0], [6.422, 0.352, 10.878], [7.857, 14.237, 7.469], [6.283, 2.137, 4.894]]}}, "run_times": ["melt and quench on a learned NEP in LAMMPS, and an anneal on PET-MAD-S 1.6, 6 runs (97 to 102 atoms): 985 to 1,339 s each on 4 vCPUs (AMD EPYC).", "r²SCAN+rVV10 relaxation in VASP, 6 runs (97 to 102 atoms): 370 to 2,377 s each on 16 vCPUs (AMD EPYC, Intel Xeon).", "r²SCAN response to a field in VASP, with no result: 104 s on 16 vCPUs (AMD EPYC).", "r²SCAN+rVV10 elastic constants in VASP, 6 runs (97 to 102 atoms): 878 to 2,008 s each on 16 vCPUs (AMD EPYC, Intel Xeon).", "HSE06 levels in VASP, 4 runs (97 to 102 atoms): 215 to 288 s each on 16 vCPUs (AMD EPYC).", "r²SCAN optical spectrum in VASP, 4 runs (97 to 102 atoms): 747 to 1,103 s each on 16 vCPUs (AMD EPYC, Intel Xeon).", "r²SCAN response to a field in VASP, 3 runs (98 to 102 atoms): 2,368 to 3,530 s each on 16 vCPUs (AMD EPYC).", "r²SCAN+rVV10 force constants in VASP, 3 runs (98 to 102 atoms): 470 to 765 s each on 16 vCPUs (AMD EPYC)."]}